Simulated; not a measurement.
{"formula": "CoFe2O4", "space_group": "Imma", "property": "the elastic constants, and the bulk, shear and Young's moduli, in HSE06", "method": {"name": "small strains in HSE06, starting from the crystal as relaxed in HSE06", "program": "dft", "run_in": "HSE06", "as_run": ["The DFT code strained the relaxed crystal in HSE06. Its stresses aren't corrected for its coarse k-mesh, since r²SCAN may not hold this insulator's state."], "by_quantity": ["elastic constant C₁₁, elastic constant C₁₂, elastic constant C₁₃, elastic constant C₃₃, elastic constant C₄₄, elastic constant C₆₆: HSE06; in the model cell's axes, which needn't be the real crystal's"], "in_general": "The crystal is relaxed in HSE06, with D3 dispersion if its ground state is in HSE06+D3 or has layers, chains or molecules, and strained slightly along each independent direction, in its magnetic order. Each cell's atoms are relaxed on a coarse k-mesh, and r²SCAN's change of stress on a fine one corrects for that, except in magnetic, correlated or nearly gapless insulators. The moduli are Hill's means at 0 K. The DFT code relaxes the crystal and each strained cell's atoms, and gives the stresses. Our own scripts combine them and fit the constants.", "caveats": ["The real crystal is a cubic spinel that is mostly inverse, with Co and Fe mixed on the octahedral sites. This is an ordered model of the wholly inverse one, in Imma, whose a and b axes lie at 45° to the cube's."]}, "notes": ["The DFT code strained the relaxed crystal in HSE06. Its stresses aren't corrected for its coarse k-mesh, since r²SCAN may not hold this insulator's state."], "values": {"bulk_modulus_in_HSE06_in_GPa": 195, "shear_modulus_in_HSE06_in_GPa": 75, "Young's_modulus_in_HSE06_in_GPa": 200}, "structure": {"cell": {"a": 5.935, "b": 5.892, "c": 8.401}, "sites": [["Co", "4a", 0, 0, 0], ["Fe", "4c", 0.25, 0.25, 0.25], ["Fe", "4e", 0, 0.25, 0.6194], ["O", "8h", 0, 0.0147, 0.2511], ["O", "8i", 0.2441, 0.25, 0.0112]], "relaxed_in": "HSE06", "starting_structure": "a guess, made by putting its elements into the structure of NiFe2O4 from the Materials Project"}, "notes_on_the_results": {"notes": ["Elastic constants in GPa (atoms relaxed under strains of about 1%, x along a and y in the plane of a and b): C₁₁ = 318, C₁₂ = 121, C₁₃ = 153, C₂₂ = 307, C₂₃ = 156, C₃₃ = 272, C₄₄ = 84.3, C₅₅ = 86.5, C₆₆ = 57.5.", "A polycrystal, by Hill's mean: bulk modulus 195 GPa, shear modulus 75.2 GPa, Young's modulus 200 GPa, Poisson's ratio 0.33."]}, "run_times": {"this_calculation": ["HSE06 relaxation in a fixed cell for the elastic constants, 7 runs (14 atoms, 4×4×4 k-mesh, spin-polarised): from 75 s (2 steps) to 2.4 min (5 steps) on 16 vCPUs, summing to 13 min."]}}